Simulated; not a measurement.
{"formula": "Ca3Mn(SO4)2(OH)6·3H2O", "space_group": "P6_3/mmc", "property": "electronic permittivity and Born charges", "method": {"name": "HSE06 perturbation theory, with the ions held, on the structure from r²SCAN+U (U = 1.7 eV on Mn), in its magnetic order", "program": "dft", "known_error": "In our tests of HSE06 on 15 magnetic insulators, beside four in which it gave no value or didn't finish, the electronic permittivity was typically 6% from the measured one, and no crystal's mean error was much over 10%, except in two compounds of Eu, whose values were 20 and 51% too high, but no tested crystal was molecular or hydrogen-bonded."}, "notes": ["The indices and the reflectance, at normal incidence, hold well below the gap and above the vibrations, and the polarisability is by Clausius and Mossotti's relation. A single permittivity is a mean over directions, and the single index and the reflectance follow from the mean electronic permittivity. The principal indices are listed lowest first, and the birefringence is their spread.", "Tensors have x along a and y in the plane of a and b, and a Born tensor is that of the atom at its site's listed position, with a row for each direction of the field. An element's sites are numbered in the structure's order.", "The structure's stability wasn't tested in HSE06.", "The remaining notes are on the crystal's structure and ground state.", "The crystal's relaxation began in space group P-62c with 70 atoms in the primitive cell, and ended within 0.03 Å of the higher symmetry of space group P6_3/mmc.", "In our tests on oxides, the gap in r²SCAN with a U missed measured ones by 0.5 eV on average, and was about as often too wide as too narrow.", "r²SCAN+U can choose the wrong magnetic order, or give one to a crystal that really has none."], "caution": "The crystal's structure or ground state is in some doubt; see the notes after the results.", "values": {"electronic_permittivity": 2.63, "refractive_index": 1.62, "principal_refractive_indices": [1.614, 1.614, 1.639], "birefringence": 0.025, "reflectance_below_the_gap": 0.056, "electronic_polarisability_Å3_per_formula_unit": 28.3, "electronic_permittivity_tensor": [[2.6, 0, 0], [0, 2.6, 0], [0, 0, 2.69]], "born_charges_e": [{"site": "Ca", "mean": 2.43, "tensor": [[1.8, 0, 0], [0, 2.6, 0], [0, 0, 2.9]]}, {"site": "Mn", "mean": 3.19, "tensor": [[3.15, 0, 0], [0, 3.15, 0], [0, 0, 3.27]]}, {"site": "H1", "mean": 0.53, "tensor": [[0.33, 0, 0], [0, 0.93, -0.52], [0, -0.19, 0.33]]}, {"site": "H2", "mean": 0.58, "tensor": [[0.42, 0, 0], [0, 0.71, 0.28], [0, 0.33, 0.62]]}, {"site": "S", "mean": 3.8, "tensor": [[3.97, 0, 0], [0, 3.97, 0], [0, 0, 3.47]]}, {"site": "O1", "mean": -1.6, "tensor": [[-1.27, 0, 0], [0, -1.27, 0], [0, 0, -2.26]]}, {"site": "O2", "mean": -1.11, "tensor": [[-1.18, 0, 0], [0, -1.02, 0], [0, 0, -1.12]]}, {"site": "O3", "mean": -1.42, "tensor": [[-1.06, 0, 0], [0, -1.76, -0.35], [0, -0.47, -1.44]]}, {"site": "O4", "mean": -1.62, "tensor": [[-0.94, 0, 0], [0, -2.58, 0.38], [0, 0.45, -1.34]]}]}, "measured": ["Measured on Ca3Mn(OH)6(SO4)2(H2O)3 (P-62c): refractive index 1.682 (at 589 nm, greatest principal value).", "Measured on Ca3Mn(SO4)2(OH)6(H2O)3 (despujolsite, P-62c): refractive index 1.682 (single crystal, at 589 nm, along c).", "Measured on Ca3Mn(SO4)2(OH)6(H2O)3 (despujolsite, P-62c): refractive index 1.656 (single crystal, at 589 nm, in the basal plane)."], "structure": {"cell": {"a": 8.484, "c": 10.794}, "sites": [["Ca", "6h", 0.1514, 0.3028, 0.25], ["Mn", "2a", 0, 0, 0], ["H", "12k", 0.156, 0.312, 0.5584], ["H", "12k", 0.4495, 0.899, 0.6808], ["S", "4f", "1/3", "2/3", 0.025], ["O", "4f", "1/3", "2/3", 0.6125], ["O", "6h", 0.5076, 0.0152, 0.25], ["O", "12k", 0.1017, 0.2034, 0.6105], ["O", "12k", 0.2381, 0.4762, 0.0683]], "relaxed_in": "r²SCAN+U (U = 1.7 eV on Mn)", "starting_structure": "a measured one from the Crystallography Open Database"}, "ground_state": {"method": "r²SCAN+U", "program": "dft", "energy_above_hull_meV_per_atom": 0, "magnetic_order": "antiferromagnetic", "kind_of_order_is_decided_in_this_method": false}, "notes_on_the_results": {"notes": ["The remaining notes are on the crystal's structure and ground state.", "The magnetic order is undecided, since the lowest states are too close to rank with confidence.", "The gap depends on the order: in r²SCAN+U and on the same k-points, another state, with a net moment of 3.0 μB per formula unit, has a gap that is 0.18 eV narrower."]}, "run_times": {"this_property": ["HSE06 single point (70 atoms, 2×2×2 k-mesh, spin-polarised): 27 s on 16 vCPUs (AMD EPYC).", "HSE06 DFPT permittivity and Born charges with their ground state (70 atoms, 2×2×2 k-mesh, further k-points of its own for the field's response, spin-polarised): 8.4 min on 32 vCPUs (Intel Xeon).", "Together these used 4.6 vCPU-hours."]}}